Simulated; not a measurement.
{"formula": "LaIn3", "space_group": "Pm-3m", "property": "surface energy and work function", "of": {"face": "(1 1 0)", "terminations": ["2 In, with LaIn at 1.69 Å beneath it as cut", "LaIn, with 2 In at 1.68 Å beneath it as cut"]}, "method": {"name": "r²SCAN on a slab", "program": "dft", "known_error": "In our r²SCAN tests, work functions were 0.2 eV too low on average and up to 0.7 (37 faces of 16 crystals), and five elements' mean surface energies within 21% of measurement; compounds' are untested."}, "notes": ["The surface stress is rough: in our test on one face of a metal, it went from 0.8 to 1.9 N/m with the mesh and the thickness.", "The cut breaks 18.7 In–In (3.37 Å) and 18.7 La–In (3.37 Å) bonds per nm², for the two new faces together.", "The slab's two sides differ, so its energy and stress are their means, and any pair of numbers is in the order of the terminations.", "The slab is bare and stoichiometric. A learned potential (PET-OMat) chose its cut and starting positions, from which r²SCAN relaxed it, with its middle held. A reconstruction may have been missed, and no other thickness was tried.", "The remaining notes are on the crystal's structure and ground state.", "A real form can lie above another if it is made at high pressure or temperature. DFT can also misrank two forms, as r²SCAN puts rutile above anatase, and hcp Co above bcc."], "caution": "The crystal's structure or ground state is in some doubt; see the notes after the results.", "structure": {"cell": {"a": 4.767}, "sites": [["La", "1a", 0, 0, 0], ["In", "3c", 0, 0.5, 0.5]], "relaxed_in": "r²SCAN", "starting_structure": "a calculated one from the Materials Project", "slab": {"atoms": 20, "thickness_A": 16.9, "surface_cell": {"a": 4.77, "b": 6.74, "gamma": 90.0}}}, "values": {"mean_surface_energy_J_per_m2": 0.86, "work_function_eV": [3.97, 2.99], "mean_tensile_surface_stress_averaged_over_directions_N_per_m": 0.6, "outer_atoms_move_out_from_slab_middle_A": [{"In": -0.22}, {"In": -0.04, "La": -0.07}]}, "ground_state": {"method": "r²SCAN", "program": "dft", "energy_above_hull_meV_per_atom": 10, "magnetic_order": "none"}, "notes_on_the_results": {"notes": ["Another cut of this face gives 0.86 J/m².", "The remaining notes are on the crystal's structure and ground state.", "The crystal lies 10 meV per atom above another structure of this formula, one built by analogy with a form of LaAl₃, in space group P6_3/mmc."]}, "run_times": {"this_property": ["The learned potential PET-OMat, first guess at the structure, which DFT may not use (4 atoms): 10 s on 4 vCPUs (AMD EPYC).", "The learned potential PET-OMat, screening and relaxations of candidate slabs, 3 runs (at most 112 atoms): from 20 s (1 face) to 88 s (9 faces) on 16 vCPUs, summing to 2.4 min.", "r²SCAN relaxation in a fixed cell, 4 runs (cell with vacuum): from 16 s (24 atoms, 36 k-points, 4 steps) to 68 s (40 atoms, 24 k-points, 5 steps) on 16 vCPUs (AMD EPYC), summing to 2.4 min.", "r²SCAN single point, 3 runs (cell with vacuum): from 17 s (24 atoms, 81 k-points) to 57 s (40 atoms, 54 k-points) on 16 vCPUs (AMD EPYC), summing to 1.9 min.", "r²SCAN single point, 5 runs: from 16 s (4 atoms, 2,016 k-points) to 70 s (8 atoms, 1,080 k-points) on 4 vCPUs (AMD EPYC), summing to 3.3 min.", "Together these used 2.0 vCPU-hours.", "These runs were for 4 cuts of its faces together."]}}